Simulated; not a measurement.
{"defect": "a vacancy of N", "passivant": "F", "place": "1.5 Å into the GaN from interface 1, the Ga face, (0001), of GaN under HfO₂", "stack": "HfO₂ on GaN(0001)", "series": ["the passivants of one N vacancy (at N124, a vacancy of N) in a stack of HfO₂ on GaN(0001), by the passivant"], "model": "The clean cell has 263 atoms and is 11.5 × 11.5 Å in the plane. It repeats 13 Å of GaN and 10 Å of amorphous HfO₂, with no vacuum. The cell is a periodic stack of 13 Å of GaN(0001), at its own r²SCAN lattice in the plane, and 10 Å of amorphous HfO₂, of about 9.7 g/cm³. The channel's two faces have 14 Ga–O, 12 N–Hf, 3 N–H and 1 Ga–H bonds. The film has just enough oxygen to close every shell. The learned potentials NEP89 and PET-MAD melted the film and cooled it over about 110 ps, with restraints that kept the faces' chosen bonds, the layers and a small dipole, and kept it from crystallising. It was chosen from several such quenches for a clean gap and a weak field in the channel, in r²SCAN. r²SCAN made and undid 12 defects in it, to let it settle, and relaxed its atoms and its period. A real interface has many local structures, and this is only one model.", "method": "Plane-wave PAW DFT in our DFT code, with waves that fade out about a cutoff of 510 eV and end at 561, the one k-point (¼, ¼, ¼) and 0.01 eV of Gaussian smearing. The meta-GGA r²SCAN and the screened hybrid HSE06 each relaxed all the atoms, at a fixed lattice. The learned potential PET-MAD, which knows no charge, relaxed 86 starts of the bare defect and 48 with the passivant, and proposed their forms. Rough neutral single points, and then the relaxed states' orbitals, suggested which charges could be stable with the Fermi level between about -1.1 and 4.5 eV on HSE06's scale below. No charge past ±4 was tried, nor past ±2 in a cell that differs from the clean one only by an O atom or an added H. r²SCAN relaxed the likeliest forms, and any that were built by rule, with the charge +3, +2, +1, 0, −1, −2, −3 or −4 when bare and +2, +1 or 0 with the passivant. In each charge that the bare defect or the passivated one held, it also relaxed any new form among the lowest two that another learned potential found from those forms and 32 or more distortions. For the bare and the passivated defect that search had two rounds, whose starts and forms are counted together, repeats included. The second had more and other distortions, and handed up to twice as many forms to r²SCAN. HSE06 relaxed the lowest of them, and further starts. Each charge's lowest state was then solved again with a free spin and a search for lower electronic states. A charge counts only if it stays at the defect, and its periodic images are removed by this study's own solution of Komsa and Pasquarello's model for layered dielectrics. The single points are only of the charges that HSE06 holds. So small a cell can't show a shallow level. A layer's band edges are calculated apart, in the same functional on a k-mesh, and lined up by the potential at its inner atoms. They are the bulk material's, and lack a thin layer's confinement, though a monolayer's are those of the lone sheet. A crystal's have r²SCAN's shift from spin–orbit coupling, which nothing else has, and a glass's lie in the tails of its bands. No energy has vibrations or temperature.", "known_errors": "Against 10 measured activation energies of H₂'s reaction with dangling bonds and of the H's loss, with zero-point terms, HSE06 was 0.35 eV off on average (16% of their size). That missed our marks, but beat predicting no change between like cases. The others' mean misses were: HISS 0.36 eV (17%), r²SCAN 0.39 eV (18%). At the Si and Ge of a channel, its barriers counted from H₂ in the gas were on average 0.33 eV too low (21%), and its energies to free an H atom 0.48 eV too high (18%). Some of the measured barriers count from H₂ dissolved in the oxide, which could move that first error by 0.1 eV (6%) either way. Those are all in Si, SiGe, SiC or SiO₂, and no other material's, passivant's or step's energy was checked. r²SCAN's anharmonic X–H stretches were on average 2.6% from 12 measured ones, some of them on free surfaces. That failed our check, as it did no better between like cases than predicting no change. Against 10 measured levels of dangling bonds at Si and SiC under SiO₂, HSE06 was 0.58 eV off on average (28% of the gap). That failed our check, as it did no better between like cases than predicting no change. On Si its +1/0 levels were on average 0.31 eV too low (28%), and its 0/−1 levels 0.13 eV too high (12%). On SiC those of a C adatom over a second-layer C, which may not be the measured centre, were 2.01 eV too high (62%). On the hollow site, which was tried afterwards, its +1/0 level was 0.43 eV too low (13%), and its 0/−1 level 0.92 eV too high (28%). Against 46 measured levels of main-group defects in bulk crystals, placed in the middle of such stacks' channels, HSE06 gave a value for 43, and was 0.13 eV off on average (7% of the gap). That missed our marks, but beat predicting no change between like cases. Against 24 measured levels of transition metals placed likewise, HSE06 was 0.18 eV off on average (13% of the gap). That passed our check. Against 9 measured levels in insulators, which are less surely assigned, HSE06 gave a value for 7, and was 0.54 eV off on average (8% of the insulator's calculated gap), mostly too low. That missed our marks, but beat predicting no change between like cases. Against 36 measured valence offsets at insulators, HSE06 was 0.73 eV off on average (36% of their size), mostly too low. That missed our marks, but beat predicting no change between like cases. HSE06's isotropic hyperfine couplings were a median of 22% from 9 measured ones. That missed our marks, but beat predicting no change between like cases. This stack's HSE06 barrier for holes from GaN into amorphous HfO₂, at its (0001) face, is 0.45 eV (75%) over the median of 5 laboratories' measurements, which span 1.1 eV. This stack's HSE06 barrier for holes from GaN into amorphous HfO₂, at its (000-1) face, is 0.71 eV (51%) under one laboratory's measurement. A 4×4 k-mesh moved r²SCAN's formation energies of seven defects by up to 0.03 eV (about 1%) in a stack on Si that is 12 Å wide, and a Si vacancy's by 0.18 eV (about 5%) in one of 11 Å. The search for forms had one round unless the method says two, and it can miss a lower one, above all in a glass. After one round, a harder search put some charge over 0.1 eV lower in r²SCAN in 18 of 70 random defects, by 0.55 eV on average (19% of those formation energies) and up to 1.3. After two, a third round did so in 8 of 50 others, by 0.47 eV on average (23% of those formation energies) and up to 1.0. A state with fewer than two unpaired electrons had our DFT code's light search for lower electronic states, and its standard one lowered none of 180 such states. In 139 defects, VASP's r²SCAN levels on the same structures differed by 0.02 eV on average (0.8% of the first layer's HSE06 gap). In 73 cases drawn at random, a wider search from another seed found a passivated form over 0.1 eV lower in r²SCAN for 21, by up to 3.44 eV (74% of its binding energy). In 69 cases, VASP's r²SCAN binding energy on the same structures differed by 0.03 eV on average (0.5%).", "notes": ["The lone interstitial: In HSE06's charge −1 it brings the new bonds Ga55–F264, Ga56–F264 and Ga58–F264. Charge +4 and +3 is lower in part of the gap, with holes in a new bond between two of the stack's anions beside the F.", "Bare: In HSE06's charge +3, +2 and +1 a neighbouring O has moved into the vacant site and left its own, which makes another defect. So a level between such a charge and another joins two different defects.", "Bare: In HSE06 these atoms have left their sites in the clean stack, by up to 1.9 Å: in charge +3, O157 and O162. The energies and levels of such a charge include that rearrangement.", "Bare: In HSE06's charge +2 and +1 the stack has rebonded well beyond the defect, and an atom over 5 Å away has moved by over 1 Å. Its energy and levels include that rearrangement.", "Bare: At a level outside the gap of GaN, one of the two charges would in time give its carrier to those bands. It stays at the defect here, since this thin cell's gap is wider or its own atoms hold it.", "With the passivant: In HSE06 these atoms have left their sites in the clean stack, by up to 2.0 Å: in charge +2 and +1, O153; in charge 0, F264. The energies and levels of such a charge include that rearrangement.", "With the passivant: In HSE06's charge +2 and +1 the stack has rebonded well beyond the defect, and an atom over 5 Å away has moved by over 1 Å. Its energy and levels include that rearrangement.", "With the passivant: In charge 0 it lies 0.2 Å into the GaN from interface 1, the Ga face, (0001), of GaN under HfO₂.", "Bare: In HSE06's charge +3 the atoms that have moved or rebonded reach nearly or right across the cell, so that form may need its own periodic images. "], "conventions": "Edges, levels and orbitals count from each functional's own valence edge of GaN, where that layer comes nearest to the bare defect, though a lone interstitial inside that layer counts from the edge at its own place. A built-in field makes that edge vary with depth, which moves any energy that changes the charge. A binding energy is what it takes to remove the passivant, and a reaction energy is negative where passivation gives energy off. An energy at an edge or at mid-gap has the Fermi level there in GaN, and each defect in its lowest held charge. Atoms keep their numbers in the clean stack, added ones follow those, and z runs across the layers. Each near atom is at its periodic image nearest the defect, so a bond may cross the cell's edge. An IAO charge is an atom's charge in our DFT code's intrinsic atomic orbitals.", "band_edges_eV": {"HSE06": {"GaN": {"valence": 0.0, "conduction": 3.21}, "amorphous HfO₂": {"valence": -1.06, "conduction": 4.49}}, "HISS": {"GaN": {"valence": 0.0, "conduction": 4.06}, "amorphous HfO₂": {"valence": -1.25, "conduction": 5.11}}, "TASK": {"GaN": {"valence": 0.0, "conduction": 3.11}, "amorphous HfO₂": {"valence": -0.94, "conduction": 4.38}}, "r²SCAN": {"GaN": {"valence": 0.0, "conduction": 2.36}, "amorphous HfO₂": {"valence": -0.85, "conduction": 3.59}}, "G₀W₀ from HSE06, in the bulk crystal, on HSE06's scale, with no like correction to the defect's levels": {"known_error": "G₀W₀'s edges aren't shown to be better than the hybrids'. It has no vertex terms or vibrations, its gap of Si is 1.41 eV, or 26% over the 1.12 measured at room temperature, and a start from r²SCAN made seven crystals' gaps 6 to 15% narrower.", "GaN": {"valence": -0.8, "conduction": 3.11}}}, "binding_energy_eV": {"against a free F atom": {"with both in charge +2": {"HSE06": 4.17, "HISS": 4.38, "r²SCAN": 4.37}, "with both in charge +1": {"HSE06": 2.71, "HISS": 2.83, "r²SCAN": 3.04}, "with both in charge 0": {"HSE06": 5.17, "HISS": 5.48, "r²SCAN": 5.44}, "at the valence edge": {"r²SCAN": 3.17}, "at mid-gap": {"HSE06": 3.88, "HISS": 4.19, "r²SCAN": 4.14}, "at the conduction edge": {"HSE06": 3.67, "HISS": 4.2, "r²SCAN": 3.72}}, "against interstitial F, as found at one place 5.1 Å into the GaN": {"at the valence edge, with that as the fluoride ion": {"HSE06": 3.45, "r²SCAN": 3.39}, "at mid-gap, with that as the fluoride ion": {"HSE06": 3.45, "r²SCAN": 3.18}, "at the conduction edge, with that as the fluoride ion": {"HSE06": 1.63, "r²SCAN": 1.58}}}, "reaction_energy_at_mid-gap_eV": {"exchanging atoms with F₂ molecules": {"HSE06": -3.1, "HISS": -3.54, "r²SCAN": -3.29}, "from HF, giving off 1/2 H₂": {"r²SCAN": -0.47}}, "effect on the gap of GaN": {"bare, it has a deep level in the gap; with the passivant, it has a deep level in the gap": ["HSE06", "HISS", "TASK", "r²SCAN"]}, "lowest_held_charges_as_the_Fermi_level_rises_through_that_gap": {"bare": {"HSE06": ["+3", "+1"], "HISS": ["+3", "+1"], "TASK": ["+3", "+1"], "r²SCAN": ["+3", "+1"]}, "passivated": {"HSE06": ["+2", "0"], "HISS": ["+2", "0"], "TASK": ["+2", "0"], "r²SCAN": ["+2", "0"]}}, "charge_transition_levels_eV": {"bare": {"+3/+2, which are never the lowest together in HSE06": {"HSE06": 1.89, "r²SCAN": 1.2}, "+3/+1": {"HSE06": 1.68, "HISS": 1.97, "TASK": 1.14, "r²SCAN": 1.07}, "+2/+1, which are never the lowest together in HSE06": {"HSE06": 1.46, "HISS": 1.84, "TASK": 1.09, "r²SCAN": 0.95}, "+1/0, which are never the lowest together in HSE06": {"HSE06": 4.71, "HISS": 5.33, "TASK": 4.51, "r²SCAN": 4.08}, "+1/−1": {"HSE06": 3.67, "HISS": 4.25, "TASK": 3.35, "r²SCAN": 3.07}, "0/−1, which are never the lowest together in HSE06": {"HSE06": 2.64, "HISS": 3.17, "TASK": 2.18, "r²SCAN": 2.07}, "−1/−2, which are never the lowest together in HSE06": {"HSE06": 3.83, "HISS": 4.35, "TASK": 3.59, "r²SCAN": 3.15}, "−1/−3": {"HSE06": 3.79, "HISS": 4.36, "TASK": 3.48, "r²SCAN": 3.15}, "−2/−3, which are never the lowest together in HSE06": {"HSE06": 3.75, "HISS": 4.38, "TASK": 3.38, "r²SCAN": 3.15}}, "passivated": {"+2/+1, which are never the lowest together in HSE06": {"HSE06": 2.92, "HISS": 3.39, "TASK": 2.55}, "+2/0": {"HSE06": 2.59, "HISS": 3.03, "TASK": 2.2, "r²SCAN": 1.98}, "+1/0, which are never the lowest together in HSE06": {"HSE06": 2.25, "HISS": 2.68, "TASK": 1.84, "r²SCAN": 1.69}}}, "agreement_of_the_functionals": {"spread_of_the_binding_energy_at_mid-gap": "0.31 eV, or 8% of HSE06's binding energy", "all_give_the_reaction_with_the_elements_one_sign": true}, "bare_at_mid-gap_in_HSE06": [{"charge": "+3", "net_spin_moment_mu_B": 0, "atoms": [{"atom": "Ga142", "bonds_angstrom": {"N128": 1.925, "N129": 1.961, "O162": 2.017, "O157": 2.064, "O153": 2.285}, "iao_charge": 0.99, "iao_charge_in_the_clean_stack": 0.9}, {"atom": "Ga138", "bonds_angstrom": {"N123": 1.895, "O153": 1.941, "N133": 1.946, "O157": 1.972}, "bond_angles_degrees": [77.3, 100.8, 105.5, 112.4, 121.5, 137.0], "iao_charge": 0.96, "iao_charge_in_the_clean_stack": 0.89}, {"atom": "Ga139", "bonds_angstrom": {"N125": 1.882, "N134": 1.892, "O154": 1.894, "O153": 1.958}, "bond_angles_degrees": [102.2, 106.6, 107.1, 108.9, 114.5, 117.1], "iao_charge": 0.97, "iao_charge_in_the_clean_stack": 0.9}, {"atom": "Ga109", "bonds_angstrom": {"N97": 1.905, "N94": 1.91, "O153": 1.923, "N93": 1.925}, "bond_angles_degrees": [101.3, 103.4, 107.2, 111.5, 115.1, 116.6], "iao_charge": 0.91, "iao_charge_in_the_clean_stack": 0.85}, {"atom": "O152", "bonds_angstrom": {"Ga137": 1.899, "Hf223": 2.055, "Hf238": 2.123}, "bond_angles_degrees": [111.8, 113.3, 129.1], "iao_charge": -0.75, "iao_charge_in_the_clean_stack": -0.79}, {"atom": "Hf222", "bonds_angstrom": {"O211": 2.055, "O179": 2.083, "O218": 2.158, "O156": 2.169, "O193": 2.18, "O234": 2.225, "O235": 2.278, "O239": 2.59}, "iao_charge": 1.59, "iao_charge_in_the_clean_stack": 1.64}, {"atom": "O153", "bonds_angstrom": {"Ga109": 1.923, "Ga138": 1.941, "Ga139": 1.958, "Ga142": 2.285}, "bond_angles_degrees": [94.4, 107.0, 110.2, 114.1, 114.2, 115.1], "iao_charge": -0.72, "iao_charge_in_the_clean_stack": -0.76}, {"atom": "Hf204", "bonds_angstrom": {"O241": 1.94, "O200": 1.983, "O157": 2.006, "O154": 2.035, "O179": 2.036}, "iao_charge": 1.54, "iao_charge_in_the_clean_stack": 1.54}], "distances_across_the_defect_angstrom": {"Ga142–Ga138": 3.11, "Ga138–Ga109": 3.17, "Ga138–Ga139": 3.27, "Ga139–Ga109": 3.28, "Ga142–Ga139": 3.42, "Ga142–Ga109": 3.54}, "new_bonds_angstrom": {"Ga109–O153": 1.92, "Ga138–O157": 1.97, "Ga139–O153": 1.96, "Ga142–O153": 2.29, "Ga142–O162": 2.02, "O176–Hf221": 2.2, "Hf181–O205": 2.57, "Hf184–O186": 2.39, "O193–Hf222": 2.18, "Hf222–O234": 2.22, "Hf222–O239": 2.59, "O232–Hf245": 2.52}, "broken_bonds_angstrom": {"O152–Hf222": 3.46, "O153–Hf204": 3.68, "O153–Hf222": 5.91, "O157–Hf245": 3.92, "O162–Hf201": 4.32, "O176–Hf238": 3.01, "Hf178–O186": 3.32, "Hf184–O235": 3.17, "Hf226–O233": 3.28, "O240–Hf263": 2.98}, "largest_move_of_a_host_atom_angstrom": {"within 5 Å": 3.26, "beyond": 0.89}, "included_correction_for_periodic_images_eV": 0.21}], "passivated_in_HSE06": [{"charge": "+2", "net_spin_moment_mu_B": 0, "atoms": [{"atom": "F264", "bonds_angstrom": {"Ga109": 1.954, "Ga142": 2.006}, "bond_angles_degrees": [130.6], "iao_charge": -0.45}, {"atom": "O152", "bonds_angstrom": {"Ga137": 1.866, "Hf223": 2.073, "Hf238": 2.148}, "bond_angles_degrees": [112.6, 113.7, 127.4], "iao_charge": -0.76, "iao_charge_in_the_clean_stack": -0.79}, {"atom": "Hf222", "bonds_angstrom": {"O179": 2.076, "O156": 2.089, "O211": 2.1, "O193": 2.101, "O218": 2.194, "O234": 2.262, "O239": 2.352, "O235": 2.637}, "iao_charge": 1.57, "iao_charge_in_the_clean_stack": 1.64}, {"atom": "O153", "bonds_angstrom": {"Ga138": 1.784, "Hf204": 2.027, "Ga139": 2.08}, "bond_angles_degrees": [98.6, 124.7, 135.3], "iao_charge": -0.75, "iao_charge_in_the_clean_stack": -0.76}, {"atom": "O176", "bonds_angstrom": {"Hf223": 2.004, "Hf221": 2.276, "Hf184": 2.286, "Hf194": 2.401}, "bond_angles_degrees": [92.8, 99.5, 99.5, 105.8, 117.8, 135.1], "iao_charge": -0.77, "iao_charge_in_the_clean_stack": -0.77}, {"atom": "Hf238", "bonds_angstrom": {"O155": 1.896, "O158": 2.084, "O218": 2.129, "O173": 2.135, "O152": 2.148, "O195": 2.264}, "iao_charge": 1.56}, {"atom": "Hf178", "bonds_angstrom": {"O248": 1.957, "O240": 2.008, "O205": 2.058, "O199": 2.084, "O225": 2.215, "O171": 2.429}, "iao_charge_in_the_clean_stack": 1.51}, {"atom": "O186", "bonds_angstrom": {"Hf185": 2.02, "Hf196": 2.164, "Hf181": 2.425, "Hf184": 2.445}, "bond_angles_degrees": [85.3, 90.4, 96.5, 103.8, 146.0, 149.1], "iao_charge": -0.8, "iao_charge_in_the_clean_stack": -0.75}], "new_bonds_angstrom": {"Ga109–F264": 1.95, "Ga139–O153": 2.08, "Ga142–F264": 2.01, "O164–Hf228": 2.62, "Hf184–O186": 2.45, "O193–Hf222": 2.1, "Hf222–O234": 2.26, "Hf222–O239": 2.35, "Hf228–O247": 2.53}, "broken_bonds_angstrom": {"O152–Hf222": 3.68, "O153–Hf222": 4.79, "O176–Hf238": 3.0, "Hf178–O186": 3.31, "Hf184–O235": 3.18, "Hf226–O233": 3.18, "O240–Hf263": 3.04}, "largest_move_of_a_host_atom_angstrom": {"within 5 Å": 1.88, "beyond": 1.11}, "included_correction_for_periodic_images_eV": 0.19, "near_atoms_angstrom": {"O153": [0.21, -0.2, 0.2], "Ga139": [-0.44, 1.64, -0.52], "Ga138": [0.44, -1.66, -0.8], "Hf204": [0.82, 0.39, 2.04], "F264": [1.35, 0.55, -1.73], "O154": [-0.16, 2.04, 1.26], "N134": [-2.09, 1.04, -1.26], "N133": [-1.31, -2.01, -1.33], "Ga149": [-2.61, -0.71, -0.53], "O241": [-0.71, -0.73, 2.79], "O157": [2.69, 0.94, 1.14], "Ga142": [3.02, 0.92, -0.67], "O164": [-3.14, -0.66, 1.27], "N123": [1.91, -2.71, -1.25], "N125": [0.16, 3.3, -1.33], "Ga109": [1.08, 0.36, -3.65], "O179": [1.84, -0.71, 3.44], "Ga118": [-1.22, -1.96, -3.32], "O235": [0.79, -3.02, 2.75], "Hf194": [0.42, 3.57, 2.5], "O158": [1.91, 4.08, 1.06], "Hf185": [0.11, -1.94, 4.31], "O156": [3.9, -2.33, 1.32], "Ga137": [1.57, -4.59, -0.75], "Hf223": [-0.08, -4.69, 2.08], "Hf222": [3.24, -2.23, 3.3], "O152": [1.74, -4.77, 1.1], "O211": [4.39, -0.51, 2.95], "O171": [0.09, -0.25, 5.51], "O199": [-2.0, -1.73, 4.94], "O173": [2.14, 4.05, 3.49], "O234": [1.92, -2.57, 5.1], "O186": [-0.45, -3.58, 5.34], "O239": [3.82, -1.06, 5.25], "O218": [3.24, -4.39, 3.7], "Hf238": [2.8, 5.6, 2.17], "O176": [0.18, 5.68, 3.61], "Hf181": [-2.85, -3.69, 5.02], "O193": [5.23, -2.69, 3.8], "Hf221": [-1.66, 4.99, 4.77], "Hf178": [-1.79, -0.97, 6.87], "O155": [4.7, -5.43, 1.03], "Hf184": [1.73, -4.7, 5.28], "O240": [-1.43, 0.97, 7.21], "O195": [4.45, 5.08, 3.63], "O248": [-3.73, -0.81, 6.76], "O205": [-2.02, -2.92, 7.48], "Hf196": [-0.65, -4.48, 7.3], "O225": [-2.16, -0.81, 9.04]}}, {"charge": "+1", "net_spin_moment_mu_B": 1, "atoms": [{"atom": "F264", "bonds_angstrom": {"Ga109": 1.928, "Ga142": 1.966}, "bond_angles_degrees": [131.9], "iao_charge": -0.44}, {"atom": "Ga138", "bonds_angstrom": {"O153": 1.857, "N133": 1.94, "N123": 1.971}, "bond_angles_degrees": [96.2, 116.3, 125.1], "iao_charge": 0.65, "iao_charge_in_the_clean_stack": 0.89}, {"atom": "O152", "bonds_angstrom": {"Ga137": 1.884, "Hf223": 2.057, "Hf238": 2.121}, "bond_angles_degrees": [110.0, 115.5, 128.9], "iao_charge": -0.75, "iao_charge_in_the_clean_stack": -0.79}, {"atom": "Hf222", "bonds_angstrom": {"O179": 2.075, "O156": 2.088, "O211": 2.108, "O193": 2.112, "O218": 2.198, "O234": 2.288, "O239": 2.396, "O235": 2.49}, "iao_charge": 1.57, "iao_charge_in_the_clean_stack": 1.64}, {"atom": "O153", "bonds_angstrom": {"Ga138": 1.857, "Ga139": 1.989, "Hf204": 2.018}, "bond_angles_degrees": [100.3, 118.7, 140.9], "iao_charge": -0.74, "iao_charge_in_the_clean_stack": -0.76}, {"atom": "O176", "bonds_angstrom": {"Hf223": 2.025, "Hf221": 2.259, "Hf184": 2.282, "Hf194": 2.389}, "bond_angles_degrees": [93.2, 99.4, 100.2, 107.8, 116.1, 135.3], "iao_charge": -0.77, "iao_charge_in_the_clean_stack": -0.77}, {"atom": "Hf238", "bonds_angstrom": {"O155": 1.899, "O158": 2.079, "O152": 2.121, "O173": 2.138, "O218": 2.145, "O195": 2.256}, "iao_charge": 1.55}, {"atom": "Hf178", "bonds_angstrom": {"O248": 1.955, "O240": 2.009, "O205": 2.06, "O199": 2.082, "O225": 2.221, "O171": 2.42}, "iao_charge": 1.51, "iao_charge_in_the_clean_stack": 1.51}], "new_bonds_angstrom": {"Ga109–F264": 1.93, "Ga139–O153": 1.99, "Ga142–F264": 1.97, "O164–Hf228": 2.67, "O176–Hf221": 2.26, "Hf184–O186": 2.42, "Hf222–O234": 2.29, "Hf222–O239": 2.4, "Hf228–O247": 2.56}, "broken_bonds_angstrom": {"O152–Hf222": 3.65, "O153–Hf222": 4.81, "O176–Hf238": 3.01, "Hf178–O186": 3.29, "Hf184–O235": 2.93, "Hf226–O233": 3.14, "O240–Hf263": 3.03}, "largest_move_of_a_host_atom_angstrom": {"within 5 Å": 1.94, "beyond": 1.08}, "hirshfeld_spins": {"Ga138": 0.41, "N123": 0.09, "Hf223": 0.07}, "hyperfine_couplings_MHz": [{"atom": "Ga138", "isotope": "Ga-69", "isotropic": 2282.9, "principal_values": [2188.0, 2190.1, 2470.4]}, {"atom": "O153", "isotope": "O-17", "isotropic": -50.4, "principal_values": [-64.4, -43.6, -43.2]}, {"atom": "N123", "isotope": "N-14", "isotropic": 48.7, "principal_values": [44.0, 44.3, 57.7]}, {"atom": "N133", "isotope": "N-14", "isotropic": 23.2, "principal_values": [20.2, 20.3, 29.2]}], "localised_orbitals": [{"eV": 1.84, "spin": "up", "filling": 1.0, "share_on_the_near_atoms": 0.48, "largest_shares": {"Ga138": 0.41, "N123": 0.1, "N133": 0.07}}, {"eV": 3.64, "spin": "down", "filling": 0.0, "share_on_the_near_atoms": 0.37, "largest_shares": {"Ga138": 0.26, "N123": 0.07, "O153": 0.04, "N133": 0.04}}], "included_correction_for_periodic_images_eV": 0.02}, {"charge": "0", "net_spin_moment_mu_B": 0, "atoms": [{"atom": "F264", "bonds_angstrom": {"Ga138": 1.966, "Ga139": 2.022, "Hf204": 2.142}, "bond_angles_degrees": [103.6, 105.4, 146.0], "iao_charge": -0.43}], "new_bonds_angstrom": {"Ga109–Ga142": 2.76, "Ga138–F264": 1.97, "Ga139–F264": 2.02, "Hf204–F264": 2.14}, "largest_move_of_a_host_atom_angstrom": {"within 5 Å": 0.36, "beyond": 0.1}, "localised_orbitals": [{"eV": 0.57, "spin": "both", "filling": 1.0, "share_on_the_near_atoms": 0.56, "largest_shares": {"Ga109": 0.2, "Ga142": 0.2, "N97": 0.07, "N128": 0.06}}], "included_correction_for_periodic_images_eV": 0.0}], "higher_forms_with_the_passivant": {"charge +2": {"HSE06": [{"eV_higher": 0.06, "net_spin_moment_mu_B": 0, "new_bonds_angstrom": {"Ga109–F264": 1.99, "Ga139–F264": 2.07, "Ga142–O153": 2.2, "O164–Hf228": 2.6, "Hf222–O234": 2.3, "Hf222–O239": 2.29, "Hf228–O247": 2.61}, "broken_bonds_angstrom": {"O152–Hf222": 3.7, "O153–Hf222": 3.96, "Hf178–O186": 3.0, "Hf184–O235": 3.09, "Hf226–O233": 3.23, "O240–Hf263": 3.04}}], "r²SCAN": [{"eV_higher": 0.05, "net_spin_moment_mu_B": 0, "new_bonds_angstrom": {"Ga109–F264": 1.98, "Ga139–F264": 2.06, "Ga142–O153": 2.17, "O164–Hf228": 2.61, "Hf184–O186": 2.43, "Hf222–O239": 2.4, "Hf228–O247": 2.5}, "broken_bonds_angstrom": {"O152–Hf222": 3.67, "O153–Hf222": 3.91, "O176–Hf238": 2.97, "Hf178–O186": 3.3, "Hf184–O235": 3.14, "Hf226–O233": 3.23, "O240–Hf263": 3.05}}, {"eV_higher": 0.08, "net_spin_moment_mu_B": 0, "new_bonds_angstrom": {"Ga109–F264": 1.98, "Ga139–F264": 2.07, "Ga142–O153": 2.18, "O164–Hf228": 2.55, "O193–Hf222": 2.12, "Hf222–O234": 2.3, "Hf222–O239": 2.3, "Hf228–O247": 2.54}, "broken_bonds_angstrom": {"O152–Hf222": 3.69, "O153–Hf222": 3.94, "Hf178–O186": 3.02, "Hf184–O235": 3.13, "Hf226–O233": 3.27, "O240–Hf263": 3.02}}]}, "charge +1": {"r²SCAN": [{"eV_higher": 0.1, "net_spin_moment_mu_B": 1, "new_bonds_angstrom": {"Ga109–F264": 1.95, "Ga139–F264": 2.02, "Ga142–O153": 2.05, "O164–Hf228": 2.63, "Hf184–O186": 2.41, "O193–Hf222": 2.12, "Hf222–O234": 2.3, "Hf222–O239": 2.45, "Hf228–O247": 2.49}, "broken_bonds_angstrom": {"O152–Hf222": 3.64, "O153–Hf222": 3.98, "O176–Hf238": 2.98, "Hf178–O186": 3.3, "Hf184–O235": 2.97, "Hf226–O233": 3.21, "O240–Hf263": 3.04}}, {"eV_higher": 0.46, "net_spin_moment_mu_B": 1, "new_bonds_angstrom": {"Ga139–F264": 1.96, "Ga142–F264": 1.96, "O164–Hf228": 2.78, "O176–Hf221": 2.26, "Hf184–O186": 2.44, "O193–Hf222": 2.12, "Hf222–O234": 2.29, "Hf222–O239": 2.49, "Hf228–O247": 2.52}, "broken_bonds_angstrom": {"O152–Hf222": 3.6, "O153–Hf222": 3.74, "O176–Hf238": 2.98, "Hf178–O186": 3.29, "Hf184–O235": 2.99, "Hf226–O233": 3.18, "O240–Hf263": 2.91}}, {"eV_higher": 0.54, "net_spin_moment_mu_B": 1, "new_bonds_angstrom": {"Ga109–F264": 2.06, "Ga139–F264": 2.17, "Ga142–F264": 2.06, "O193–Hf222": 2.5}, "broken_bonds_angstrom": {"O152–Hf222": 2.97}}, {"eV_higher": 0.64, "net_spin_moment_mu_B": 1, "new_bonds_angstrom": {"Ga138–F264": 2.0, "Ga139–F264": 2.03, "O193–Hf222": 2.73, "Hf204–F264": 2.35}}]}, "charge 0": {"r²SCAN": [{"eV_higher": 0.54, "net_spin_moment_mu_B": 0, "new_bonds_angstrom": {"Ga109–F264": 1.93, "Ga142–F264": 1.97, "O193–Hf222": 2.73}}, {"eV_higher": 0.57, "net_spin_moment_mu_B": 0, "new_bonds_angstrom": {"Ga109–F264": 1.93, "Ga142–F264": 1.98, "O193–Hf222": 2.53}, "broken_bonds_angstrom": {"O152–Hf222": 2.94, "O176–Hf238": 2.92}}]}}, "run_times": ["r²SCAN relaxation in our DFT code (263 atoms): 176 s on 16 vCPUs (AMD EPYC).", "search of the defect's forms with the learned potential PET-MAD, 6 runs (262 to 264 atoms): 240 to 446 s each on 16 vCPUs (AMD EPYC).", "r²SCAN single point with a search for lower states in our DFT code (263 atoms): 182 s on 32 vCPUs (AMD EPYC).", "r²SCAN rough single points on the proposed forms in our DFT code, 15 runs (262 to 264 atoms): 50 to 320 s each on 16 vCPUs (AMD EPYC, AMD EPYC 9755, Intel Xeon, Intel Xeon 6975P-C).", "r²SCAN relaxation in our DFT code, 91 runs (262 to 264 atoms): 14 to 63 s each on one H100.", "relaxations with a learned potential, and not DFT, 29 runs (262 to 264 atoms): 6 to 29 s each on one shared H100.", "r²SCAN single point with a search for lower states in our DFT code, 16 runs (262 to 264 atoms): 18 to 30 s each on one H100.", "HSE06 relaxation in our DFT code (263 atoms): 33 s on one H200.", "HSE06 single point with a search for lower states in our DFT code (263 atoms): 1,140 s on 32 vCPUs (AMD EPYC).", "HSE06 relaxation in our DFT code, 22 runs (262 to 264 atoms): 20 to 49 s each on one H100.", "HSE06 single point with a search for lower states in our DFT code, 16 runs (262 to 264 atoms): 58 to 119 s each on one H100.", "HISS single point with a search for lower states in our DFT code, 10 runs (262 to 263 atoms): 69 to 111 s each on one H100.", "HISS single point with a search for lower states in our DFT code (263 atoms): 1,463 s on 32 vCPUs (AMD EPYC).", "TASK single point with a search for lower states in our DFT code, 10 runs (262 to 263 atoms): 18 to 29 s each on one H100.", "TASK single point with a search for lower states in our DFT code (263 atoms): 170 s on 32 vCPUs (AMD EPYC)."]}